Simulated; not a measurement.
{"formula": "CrSbF10", "space_group": "P2_1/c", "property": "infrared spectrum", "method": {"name": "r²SCAN+U+rVV10 (U = 1 eV on Cr), from the harmonic vibrations at Γ and the Born charges, with those charges from Berry phases, and with the electronic permittivity in HSE06", "program": "dft", "known_error": "In our tests of r²SCAN on 200 measured infrared and Raman lines of 41 crystals, half of the frequencies were within 1.6% and nine in ten within 7%, soft ones worst, but no intensity was compared with a measurement; none of those tests was on a magnet."}, "notes": ["In our tests HSE06's electronic permittivity was 5% below the measured one in MnO, and 7 to 25% below PBEsol+U's in four oxides.", "By symmetry, the optical modes are 33Ag + 33Bg, seen in Raman spectra alone; and 38Au + 37Bu, seen in infrared spectra alone.", "Only a few kinds of bond are examined in naming a mode's motion, so it may also stretch others.", "The lines are at their harmonic, transverse frequencies. Stability away from Γ wasn't calculated. Intensities are areas, averaged over directions and for a mole of the formula as it's written. A relative one has the largest as 100, and is null where symmetry forbids the line. Brackets give the direction of the field that is absorbed. Only the main shares of the kinetic energy are given.", "The values leave out spin–orbit coupling.", "The remaining notes are on the crystal's structure and ground state.", "In our tests on five chlorides and bromides, the gap in r²SCAN with a U was up to 1.5 eV too narrow. We have tested no fluoride, whose gap may be several eV too narrow.", "r²SCAN+U+rVV10 can choose the wrong magnetic order, or give one to a crystal that really has none."], "caution": "Some of these results are doubtful; see the notes after them.", "values": {"infrared_active_lines": 75, "strongest_line_cm-1": 533, "its_intensity_km_per_mol": 352, "total_intensity_km_per_mol": 2814, "highest_polar_longitudinal_frequency_cm-1": 862, "lines": [{"frequency_cm-1": 43, "symmetry": "Bu (⊥ b)", "relative_intensity": 0, "raman_active": false, "kinetic_energy": "F 52%, Sb 38%"}, {"frequency_cm-1": 44, "symmetry": "Au (∥ b)", "relative_intensity": 0, "raman_active": false, "kinetic_energy": "F 51%, Sb 43%"}, {"frequency_cm-1": 48, "symmetry": "Au (∥ b)", "relative_intensity": 0, "raman_active": false, "kinetic_energy": "F 56%, Sb 41%"}, {"frequency_cm-1": 55, "symmetry": "Bu (⊥ b)", "relative_intensity": 0, "raman_active": false, "kinetic_energy": "F 53%, Sb 41%"}, {"frequency_cm-1": 56, "symmetry": "Au (∥ b)", "relative_intensity": 0, "raman_active": false, "kinetic_energy": "F 55%, Sb 40%"}, {"frequency_cm-1": 56, "symmetry": "Ag", "relative_intensity": null, "raman_active": true, "kinetic_energy": "F 77%, Cr 23%"}, {"frequency_cm-1": 59, "symmetry": "Bg", "relative_intensity": null, "raman_active": true, "kinetic_energy": "F 78%, Cr 22%"}, {"frequency_cm-1": 60, "symmetry": "Au (∥ b)", "relative_intensity": 0, "raman_active": false, "kinetic_energy": "F 50%, Sb 39%"}, {"frequency_cm-1": 65, "symmetry": "Bu (⊥ b)", "relative_intensity": 0, "raman_active": false, "kinetic_energy": "Sb 51%, F 49%"}, {"frequency_cm-1": 73, "symmetry": "Au (∥ b)", "relative_intensity": 0, "raman_active": false, "kinetic_energy": "Sb 55%, F 44%"}, {"frequency_cm-1": 76, "symmetry": "Bg", "relative_intensity": null, "raman_active": true, "kinetic_energy": "F 96%"}, {"frequency_cm-1": 76, "symmetry": "Ag", "relative_intensity": null, "raman_active": true, "kinetic_energy": "F 81%, Cr 19%"}, {"frequency_cm-1": 77, "symmetry": "Au (∥ b)", "relative_intensity": 0, "raman_active": false, "kinetic_energy": "F 69%, Cr 26%"}, {"frequency_cm-1": 80, "symmetry": "Bu (⊥ b)", "relative_intensity": 0, "raman_active": false, "kinetic_energy": "Sb 54%, F 44%"}, {"frequency_cm-1": 80, "symmetry": "Bg", "relative_intensity": null, "raman_active": true, "kinetic_energy": "F 95%"}, {"frequency_cm-1": 84, "symmetry": "Ag", "relative_intensity": null, "raman_active": true, "kinetic_energy": "F 90%"}, {"frequency_cm-1": 89, "symmetry": "Ag", "relative_intensity": null, "raman_active": true, "kinetic_energy": "F 99%"}, {"frequency_cm-1": 90, "symmetry": "Bg", "relative_intensity": null, "raman_active": true, "kinetic_energy": "F 87%"}, {"frequency_cm-1": 91, "symmetry": "Bu (⊥ b)", "relative_intensity": 0, "raman_active": false, "kinetic_energy": "F 68%, Sb 18%"}, {"frequency_cm-1": 91, "symmetry": "Ag", "relative_intensity": null, "raman_active": true, "kinetic_energy": "F 89%"}, {"frequency_cm-1": 93, "symmetry": "Bg", "relative_intensity": null, "raman_active": true, "kinetic_energy": "F 84%, Cr 16%"}, {"frequency_cm-1": 100, "symmetry": "Ag", "relative_intensity": null, "raman_active": true, "kinetic_energy": "F 84%, Cr 16%"}, {"frequency_cm-1": 102, "symmetry": "Bg", "relative_intensity": null, "raman_active": true, "kinetic_energy": "F 84%, Cr 16%"}, {"frequency_cm-1": 115, "symmetry": "Bu (⊥ b)", "relative_intensity": 0, "raman_active": false, "kinetic_energy": "F 82%"}, {"frequency_cm-1": 118, "symmetry": "Au (∥ b)", "relative_intensity": 3, "raman_active": false, "kinetic_energy": "F 72%, Sb 17%"}, {"frequency_cm-1": 120, "symmetry": "Ag", "relative_intensity": null, "raman_active": true, "kinetic_energy": "F 98%"}, {"frequency_cm-1": 120, "symmetry": "Bg", "relative_intensity": null, "raman_active": true, "kinetic_energy": "F 98%"}, {"frequency_cm-1": 122, "symmetry": "Bu (⊥ b)", "relative_intensity": 0, "raman_active": false, "kinetic_energy": "F 86%"}, {"frequency_cm-1": 125, "symmetry": "Au (∥ b)", "relative_intensity": 0, "raman_active": false, "kinetic_energy": "F 85%"}, {"frequency_cm-1": 137, "symmetry": "Bg", "relative_intensity": null, "raman_active": true, "kinetic_energy": "F 93%"}, {"frequency_cm-1": 138, "symmetry": "Au (∥ b)", "relative_intensity": 4, "raman_active": false, "kinetic_energy": "F 68%, Cr 16%, Sb 16%"}, {"frequency_cm-1": 138, "symmetry": "Bu (⊥ b)", "relative_intensity": 0, "raman_active": false, "kinetic_energy": "F 91%"}, {"frequency_cm-1": 139, "symmetry": "Ag", "relative_intensity": null, "raman_active": true, "kinetic_energy": "F 96%"}, {"frequency_cm-1": 143, "symmetry": "Au (∥ b)", "relative_intensity": 1, "raman_active": false, "kinetic_energy": "F 93%"}, {"frequency_cm-1": 145, "symmetry": "Bu (⊥ b)", "relative_intensity": 2, "raman_active": false, "kinetic_energy": "F 69%, Sb 16%, Cr 15%"}, {"frequency_cm-1": 150, "symmetry": "Ag", "relative_intensity": null, "raman_active": true, "kinetic_energy": "F 96%"}, {"frequency_cm-1": 155, "symmetry": "Bg", "relative_intensity": null, "raman_active": true, "kinetic_energy": "F 96%"}, {"frequency_cm-1": 156, "symmetry": "Au (∥ b)", "relative_intensity": 0, "raman_active": false, "kinetic_energy": "F 96%"}, {"frequency_cm-1": 156, "symmetry": "Bu (⊥ b)", "relative_intensity": 0, "raman_active": false, "kinetic_energy": "F 92%"}, {"frequency_cm-1": 157, "symmetry": "Bu (⊥ b)", "relative_intensity": 1, "raman_active": false, "kinetic_energy": "F 95%"}, {"frequency_cm-1": 161, "symmetry": "Au (∥ b)", "relative_intensity": 1, "raman_active": false, "kinetic_energy": "F 96%"}, {"frequency_cm-1": 169, "symmetry": "Au (∥ b)", "relative_intensity": 0, "raman_active": false, "kinetic_energy": "F 83%"}, {"frequency_cm-1": 170, "symmetry": "Bu (⊥ b)", "relative_intensity": 2, "raman_active": false, "kinetic_energy": "F 88%"}, {"frequency_cm-1": 170, "symmetry": "Ag", "relative_intensity": null, "raman_active": true, "kinetic_energy": "F 95%"}, {"frequency_cm-1": 171, "symmetry": "Bg", "relative_intensity": null, "raman_active": true, "kinetic_energy": "F 97%"}, {"frequency_cm-1": 174, "symmetry": "Ag", "relative_intensity": null, "raman_active": true, "kinetic_energy": "F 94%"}, {"frequency_cm-1": 184, "symmetry": "Bg", "relative_intensity": null, "raman_active": true, "kinetic_energy": "F 95%"}, {"frequency_cm-1": 194, "symmetry": "Bg", "relative_intensity": null, "raman_active": true, "kinetic_energy": "F 91%"}, {"frequency_cm-1": 195, "symmetry": "Ag", "relative_intensity": null, "raman_active": true, "kinetic_energy": "F 90%"}, {"frequency_cm-1": 199, "symmetry": "Au (∥ b)", "relative_intensity": 1, "raman_active": false, "kinetic_energy": "F 99%"}, {"frequency_cm-1": 201, "symmetry": "Bu (⊥ b)", "relative_intensity": 2, "raman_active": false, "kinetic_energy": "F 94%"}, {"frequency_cm-1": 205, "symmetry": "Au (∥ b)", "relative_intensity": 34, "raman_active": false, "kinetic_energy": "F 80%"}, {"frequency_cm-1": 208, "symmetry": "Bu (⊥ b)", "relative_intensity": 0, "raman_active": false, "kinetic_energy": "F 89%"}, {"frequency_cm-1": 224, "symmetry": "Bu (⊥ b)", "relative_intensity": 27, "raman_active": false, "kinetic_energy": "F 82%"}, {"frequency_cm-1": 226, "symmetry": "Bg", "relative_intensity": null, "raman_active": true, "kinetic_energy": "F 99%"}, {"frequency_cm-1": 228, "symmetry": "Au (∥ b)", "relative_intensity": 2, "raman_active": false, "kinetic_energy": "F 88%"}, {"frequency_cm-1": 231, "symmetry": "Ag", "relative_intensity": null, "raman_active": true, "kinetic_energy": "F 100%"}, {"frequency_cm-1": 236, "symmetry": "Au (∥ b)", "relative_intensity": 10, "raman_active": false, "kinetic_energy": "F 74%, Sb 20%"}, {"frequency_cm-1": 238, "symmetry": "Bu (⊥ b)", "relative_intensity": 2, "raman_active": false, "kinetic_energy": "F 75%, Sb 21%"}, {"frequency_cm-1": 240, "symmetry": "Ag", "relative_intensity": null, "raman_active": true, "kinetic_energy": "F 95%"}, {"frequency_cm-1": 241, "symmetry": "Bg", "relative_intensity": null, "raman_active": true, "kinetic_energy": "F 98%"}, {"frequency_cm-1": 244, "symmetry": "Bu (⊥ b)", "relative_intensity": 8, "raman_active": false, "kinetic_energy": "F 80%, Sb 19%"}, {"frequency_cm-1": 244, "symmetry": "Au (∥ b)", "relative_intensity": 4, "raman_active": false, "kinetic_energy": "F 79%, Sb 20%"}, {"frequency_cm-1": 245, "symmetry": "Au (∥ b)", "relative_intensity": 5, "raman_active": false, "kinetic_energy": "F 85%"}, {"frequency_cm-1": 250, "symmetry": "Bu (⊥ b)", "relative_intensity": 5, "raman_active": false, "kinetic_energy": "F 84%, Sb 16%"}, {"frequency_cm-1": 252, "symmetry": "Ag", "relative_intensity": null, "raman_active": true, "kinetic_energy": "F 85%"}, {"frequency_cm-1": 253, "symmetry": "Bu (⊥ b)", "relative_intensity": 18, "raman_active": false, "kinetic_energy": "F 82%, Sb 18%"}, {"frequency_cm-1": 257, "symmetry": "Bg", "relative_intensity": null, "raman_active": true, "kinetic_energy": "F 89%"}, {"frequency_cm-1": 258, "symmetry": "Au (∥ b)", "relative_intensity": 0, "raman_active": false, "kinetic_energy": "F 86%"}, {"frequency_cm-1": 262, "symmetry": "Bu (⊥ b)", "relative_intensity": 6, "raman_active": false, "kinetic_energy": "F 81%, Sb 16%"}, {"frequency_cm-1": 264, "symmetry": "Au (∥ b)", "relative_intensity": 13, "raman_active": false, "kinetic_energy": "F 82%, Sb 16%"}, {"frequency_cm-1": 279, "symmetry": "Bu (⊥ b)", "relative_intensity": 15, "raman_active": false, "kinetic_energy": "F 78%, Sb 17%"}, {"frequency_cm-1": 283, "symmetry": "Au (∥ b)", "relative_intensity": 0, "raman_active": false, "kinetic_energy": "F 77%"}, {"frequency_cm-1": 285, "symmetry": "Bg", "relative_intensity": null, "raman_active": true, "kinetic_energy": "F 94%"}, {"frequency_cm-1": 288, "symmetry": "Ag", "relative_intensity": null, "raman_active": true, "kinetic_energy": "F 96%"}, {"frequency_cm-1": 291, "symmetry": "Bg", "relative_intensity": null, "raman_active": true, "kinetic_energy": "F 98%"}, {"frequency_cm-1": 291, "symmetry": "Ag", "relative_intensity": null, "raman_active": true, "kinetic_energy": "F 94%"}, {"frequency_cm-1": 295, "symmetry": "Bu (⊥ b)", "relative_intensity": 12, "raman_active": false, "kinetic_energy": "F 81%"}, {"frequency_cm-1": 295, "symmetry": "Ag", "relative_intensity": null, "raman_active": true, "kinetic_energy": "F 90%"}, {"frequency_cm-1": 297, "symmetry": "Au (∥ b)", "relative_intensity": 0, "raman_active": false, "kinetic_energy": "F 81%"}, {"frequency_cm-1": 297, "symmetry": "Bg", "relative_intensity": null, "raman_active": true, "kinetic_energy": "F 91%"}, {"frequency_cm-1": 297, "symmetry": "Ag", "relative_intensity": null, "raman_active": true, "kinetic_energy": "F 91%"}, {"frequency_cm-1": 298, "symmetry": "Au (∥ b)", "relative_intensity": 2, "raman_active": false, "kinetic_energy": "F 86%"}, {"frequency_cm-1": 301, "symmetry": "Bu (⊥ b)", "relative_intensity": 0, "raman_active": false, "kinetic_energy": "F 88%"}, {"frequency_cm-1": 303, "symmetry": "Ag", "relative_intensity": null, "raman_active": true, "kinetic_energy": "F 76%, Cr 24%"}, {"frequency_cm-1": 304, "symmetry": "Bg", "relative_intensity": null, "raman_active": true, "kinetic_energy": "F 88%"}, {"frequency_cm-1": 311, "symmetry": "Bg", "relative_intensity": null, "raman_active": true, "kinetic_energy": "F 82%, Cr 18%"}, {"frequency_cm-1": 313, "symmetry": "Ag", "relative_intensity": null, "raman_active": true, "kinetic_energy": "F 86%"}, {"frequency_cm-1": 318, "symmetry": "Bu (⊥ b)", "relative_intensity": 2, "raman_active": false, "kinetic_energy": "F 81%"}, {"frequency_cm-1": 319, "symmetry": "Au (∥ b)", "relative_intensity": 6, "raman_active": false, "kinetic_energy": "F 73%"}, {"frequency_cm-1": 320, "symmetry": "Bg", "relative_intensity": null, "raman_active": true, "kinetic_energy": "F 79%, Cr 21%"}, {"frequency_cm-1": 323, "symmetry": "Bu (⊥ b)", "relative_intensity": 3, "raman_active": false, "kinetic_energy": "F 68%, Cr 22%"}, {"frequency_cm-1": 323, "symmetry": "Au (∥ b)", "relative_intensity": 0, "raman_active": false, "kinetic_energy": "F 77%"}, {"frequency_cm-1": 341, "symmetry": "Ag", "relative_intensity": null, "raman_active": true, "kinetic_energy": "F 97%"}, {"frequency_cm-1": 343, "symmetry": "Bg", "relative_intensity": null, "raman_active": true, "kinetic_energy": "F 96%"}, {"frequency_cm-1": 348, "symmetry": "Bu (⊥ b)", "relative_intensity": 12, "raman_active": false, "kinetic_energy": "F 86%"}, {"frequency_cm-1": 349, "symmetry": "Au (∥ b)", "relative_intensity": 5, "raman_active": false, "kinetic_energy": "F 88%"}, {"frequency_cm-1": 363, "symmetry": "Ag", "relative_intensity": null, "raman_active": true, "kinetic_energy": "F 99%"}, {"frequency_cm-1": 364, "symmetry": "Bg", "relative_intensity": null, "raman_active": true, "kinetic_energy": "F 98%"}, {"frequency_cm-1": 364, "symmetry": "Bu (⊥ b)", "relative_intensity": 9, "raman_active": false, "kinetic_energy": "F 93%"}, {"frequency_cm-1": 370, "symmetry": "Au (∥ b)", "relative_intensity": 0, "raman_active": false, "kinetic_energy": "F 91%"}, {"frequency_cm-1": 502, "symmetry": "Ag", "relative_intensity": null, "raman_active": true, "kinetic_energy": "F 100%"}, {"frequency_cm-1": 504, "symmetry": "Bg", "relative_intensity": null, "raman_active": true, "kinetic_energy": "F 100%"}, {"frequency_cm-1": 505, "symmetry": "Ag", "relative_intensity": null, "raman_active": true, "kinetic_energy": "F 100%"}, {"frequency_cm-1": 510, "symmetry": "Bu (⊥ b)", "relative_intensity": 6, "raman_active": false, "kinetic_energy": "F 88%"}, {"frequency_cm-1": 511, "symmetry": "Au (∥ b)", "relative_intensity": 69, "raman_active": false, "kinetic_energy": "F 88%"}, {"frequency_cm-1": 523, "symmetry": "Bg", "relative_intensity": null, "raman_active": true, "kinetic_energy": "F 100%"}, {"frequency_cm-1": 533, "symmetry": "Bu (⊥ b)", "relative_intensity": 100, "raman_active": false, "kinetic_energy": "F 86%"}, {"frequency_cm-1": 543, "symmetry": "Au (∥ b)", "relative_intensity": 0, "raman_active": false, "kinetic_energy": "F 85%"}, {"frequency_cm-1": 603, "symmetry": "Ag", "relative_intensity": null, "raman_active": true, "kinetic_energy": "F 100%"}, {"frequency_cm-1": 605, "symmetry": "Bg", "relative_intensity": null, "raman_active": true, "kinetic_energy": "F 100%"}, {"frequency_cm-1": 607, "symmetry": "Bg", "relative_intensity": null, "raman_active": true, "kinetic_energy": "F 100%"}, {"frequency_cm-1": 607, "symmetry": "Ag", "relative_intensity": null, "raman_active": true, "kinetic_energy": "F 100%"}, {"frequency_cm-1": 653, "symmetry": "Bg", "relative_intensity": null, "raman_active": true, "kinetic_energy": "F 100%"}, {"frequency_cm-1": 653, "symmetry": "Ag", "relative_intensity": null, "raman_active": true, "kinetic_energy": "F 100%"}, {"frequency_cm-1": 655, "symmetry": "Ag", "relative_intensity": null, "raman_active": true, "kinetic_energy": "F 100%"}, {"frequency_cm-1": 656, "symmetry": "Bg", "relative_intensity": null, "raman_active": true, "kinetic_energy": "F 100%"}, {"frequency_cm-1": 682, "symmetry": "Bu (⊥ b)", "relative_intensity": 21, "raman_active": false, "kinetic_energy": "F 78%, Sb 22%"}, {"frequency_cm-1": 685, "symmetry": "Au (∥ b)", "relative_intensity": 25, "raman_active": false, "kinetic_energy": "F 78%, Sb 22%"}, {"frequency_cm-1": 689, "symmetry": "Au (∥ b)", "relative_intensity": 3, "raman_active": false, "kinetic_energy": "F 79%, Sb 21%"}, {"frequency_cm-1": 689, "symmetry": "Bu (⊥ b)", "relative_intensity": 27, "raman_active": false, "kinetic_energy": "F 78%, Sb 22%"}, {"frequency_cm-1": 696, "symmetry": "Bu (⊥ b)", "relative_intensity": 35, "raman_active": false, "kinetic_energy": "F 78%, Sb 21%"}, {"frequency_cm-1": 702, "symmetry": "Au (∥ b)", "relative_intensity": 1, "raman_active": false, "kinetic_energy": "F 78%, Sb 22%"}, {"frequency_cm-1": 706, "symmetry": "Au (∥ b)", "relative_intensity": 14, "raman_active": false, "kinetic_energy": "F 79%, Sb 21%"}, {"frequency_cm-1": 712, "symmetry": "Bu (⊥ b)", "relative_intensity": 6, "raman_active": false, "kinetic_energy": "F 77%, Sb 23%"}, {"frequency_cm-1": 714, "symmetry": "Bu (⊥ b)", "relative_intensity": 13, "raman_active": false, "kinetic_energy": "F 97%", "motion": "stretches Cr–F"}, {"frequency_cm-1": 714, "symmetry": "Ag", "relative_intensity": null, "raman_active": true, "kinetic_energy": "F 98%", "motion": "stretches Cr–F"}, {"frequency_cm-1": 715, "symmetry": "Bg", "relative_intensity": null, "raman_active": true, "kinetic_energy": "F 98%", "motion": "stretches Cr–F"}, {"frequency_cm-1": 716, "symmetry": "Au (∥ b)", "relative_intensity": 1, "raman_active": false, "kinetic_energy": "F 95%", "motion": "stretches Cr–F"}, {"frequency_cm-1": 783, "symmetry": "Ag", "relative_intensity": null, "raman_active": true, "kinetic_energy": "F 71%, Cr 29%", "motion": "stretches Cr–F"}, {"frequency_cm-1": 784, "symmetry": "Au (∥ b)", "relative_intensity": 70, "raman_active": false, "kinetic_energy": "F 71%, Cr 29%", "motion": "stretches Cr–F"}, {"frequency_cm-1": 792, "symmetry": "Bu (⊥ b)", "relative_intensity": 63, "raman_active": false, "kinetic_energy": "F 73%, Cr 26%", "motion": "stretches Cr–F"}, {"frequency_cm-1": 793, "symmetry": "Ag", "relative_intensity": null, "raman_active": true, "kinetic_energy": "F 73%, Cr 27%", "motion": "stretches Cr–F"}, {"frequency_cm-1": 799, "symmetry": "Bg", "relative_intensity": null, "raman_active": true, "kinetic_energy": "F 70%, Cr 30%", "motion": "stretches Cr–F"}, {"frequency_cm-1": 801, "symmetry": "Au (∥ b)", "relative_intensity": 4, "raman_active": false, "kinetic_energy": "F 71%, Cr 28%", "motion": "stretches Cr–F"}, {"frequency_cm-1": 803, "symmetry": "Bu (⊥ b)", "relative_intensity": 24, "raman_active": false, "kinetic_energy": "F 69%, Cr 31%", "motion": "stretches Cr–F"}, {"frequency_cm-1": 818, "symmetry": "Bg", "relative_intensity": null, "raman_active": true, "kinetic_energy": "F 67%, Cr 33%", "motion": "stretches Cr–F"}, {"frequency_cm-1": 823, "symmetry": "Ag", "relative_intensity": null, "raman_active": true, "kinetic_energy": "F 60%, Cr 40%", "motion": "stretches Cr–F"}, {"frequency_cm-1": 826, "symmetry": "Bu (⊥ b)", "relative_intensity": 90, "raman_active": false, "kinetic_energy": "F 60%, Cr 40%", "motion": "stretches Cr–F"}, {"frequency_cm-1": 827, "symmetry": "Au (∥ b)", "relative_intensity": 6, "raman_active": false, "kinetic_energy": "F 60%, Cr 39%", "motion": "stretches Cr–F"}, {"frequency_cm-1": 839, "symmetry": "Bg", "relative_intensity": null, "raman_active": true, "kinetic_energy": "F 61%, Cr 39%", "motion": "stretches Cr–F"}]}, "structure": {"cell": {"a": 5.354, "b": 9.859, "c": 11.879, "beta": 99.41}, "sites": [["Cr", "4e", 0.3306, 0.2451, 0.2106], ["Sb", "2a", 0, 0, 0], ["Sb", "2c", 0, 0, 0.5], ["F", "4e", 0.0388, 0.1968, 0.2308], ["F", "4e", 0.0856, 0.5788, 0.6445], ["F", "4e", 0.1296, 0.0856, 0.6482], ["F", "4e", 0.1825, 0.6571, 0.0459], ["F", "4e", 0.2098, 0.159, 0.0546], ["F", "4e", 0.2723, 0.0688, 0.4377], ["F", "4e", 0.2813, 0.5797, 0.453], ["F", "4e", 0.4143, 0.1741, 0.8362], ["F", "4e", 0.4576, 0.6848, 0.8617], ["F", "4e", 0.4919, 0.1012, 0.2504]], "relaxed_in": "r²SCAN+U+rVV10 (U = 1 eV on Cr)", "starting_structure": "a calculated one from the Materials Project"}, "ground_state": {"method": "r²SCAN+U+rVV10", "program": "dft", "energy_above_hull_meV_per_atom": 0, "magnetic_order": "ferromagnetic", "kind_of_order_is_decided_in_this_method": false}, "notes_on_the_results": {"notes": ["The second strongest line, at 826 cm⁻¹, is 90% as strong as the strongest, so a small error could make them change places.", "The Born charges, as means over directions and each element's atoms, are 3.89 for Cr, 4.34 for Sb and −0.82 for F. A line's dipole needn't follow from the mean Born charges, since their principal values run from −2.29 to −0.25 for F.", "The remaining notes are on the crystal's structure and ground state.", "The magnetic order is undecided, since the lowest states are too close to rank with confidence."]}, "run_times": {"this_property": ["r²SCAN+U+rVV10 finite-difference Γ-point phonons with their ground state (48 atoms, 40 k-points, spin-polarised): 62 min on 16 vCPUs (AMD EPYC).", "r²SCAN+U+rVV10 single point with Berry-phase polarisation, 73 runs (48 atoms, 112 k-points, spin-polarised): 94 s to 5.8 min each on 16 vCPUs, summing to 4.1 h.", "HSE06 single point (48 atoms, 16 k-points, spin-polarised): 28 min on 16 vCPUs (AMD EPYC).", "HSE06 DFPT permittivity and Born charges with their ground state (48 atoms, 16 k-points, further k-points of its own for the field's response, spin-polarised): 24 min on 32 vCPUs (AMD EPYC).", "Together these used 103 vCPU-hours."]}}